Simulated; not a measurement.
{"formula": "Ca2GeSi2", "space_group": "C2/m", "property": "orbital make-up of the electronic states", "method": {"name": "r²SCAN, with Löwdin's projections of the states", "program": "our DFT code", "known_error": "In our tests on 61 crystals, our DFT code and VASP agreed within 0.05 eV on a centre and 1 point on a share nine times in ten, but another choice of orbitals often changes a share by 10 to 60% of itself, and typically moves a centre by 0.1 eV, or by 0.3 for an early metal's d and 0.7 for a metal's p."}, "notes": ["Our DFT code projects the states on free atoms' orbitals, made orthogonal by Löwdin's method, and our own script averages over energy, so counts and shares are approximate.", "A shell's centre is the mean energy of the middle 80% of its filled states, over all its element's atoms, and its marks are the means around their 10% and 90% points. Its count includes its share of the bonds, so a formally empty shell has one too.", "Energies are from the Fermi level, and states are counted down to −17 eV. A shell may have gaps between its marks, so its centre is a mean and needn't be a level. Weight in a distant band can pull a mark far out, and the centre too.", "Densities of states are of both spins, and are converged to about 5%, except beside narrow peaks and in dips. Those at the Fermi level are averaged over about 0.1 eV, so beside a steep edge they take in its tail.", "The rest of the states lies in shells that aren't named, such as most elements' outer s, or in no orbital, as between the atoms. Most metals' empty p shells aren't projected on, so their neighbours' counts and shares take in part of that weight.", "The empty d shell of Ca is projected on for the shares, and not for the counts.", "The d shell of Ca is wide enough to take in part of the neighbours' states, so its weight at the Fermi level can be too high."], "values": {"filled_shells": {"Ge 4s": {"electrons_per_atom": 1.5, "centre_eV": -9.1, "lower_mark_eV": -11.3, "upper_mark_eV": -3.7}, "Ge 4p": {"electrons_per_atom": 3.3, "centre_eV": -3.42, "lower_mark_eV": -7.8, "upper_mark_eV": -0.9}, "Si 3p": {"electrons_per_atom": 3.4, "centre_eV": -2.93, "lower_mark_eV": -7.2, "upper_mark_eV": -0.8}}, "states_at_the_fermi_level_per_eV_per_atom": 0.25, "mean_states_per_eV_per_atom_in_ranges_from_the_fermi_level": {"−1.5 to 0 eV": 0.37, "−0.3 to 0 eV": 0.27, "0 to 0.3 eV": 0.18, "0 to 1.5 eV": 0.37}, "shares_at_the_fermi_level_percent": {"Si 3p": 39, "Ca 3d": 28, "Ge 4p": 16, "Ge 4s": 4, "the rest": 12}, "states_at_the_fermi_level_per_eV_per_atom_of_its_element": {"Ca 3d": 0.18, "Ge 4s": 0.05, "Ge 4p": 0.21, "Si 3p": 0.25}}, "structure": {"cell": {"a": 11.384, "b": 4.35, "c": 10.127, "beta": 115.38}, "sites": [["Ca", "4i", 0.1088, 0, 0.4104], ["Ca", "4i", 0.2728, 0, 0.8421], ["Ge", "4i", 0.478, 0, 0.1996], ["Si", "4i", 0.065, 0, 0.9372], ["Si", "4i", 0.3966, 0, 0.3892]], "relaxed_in": "r²SCAN", "starting_structure": "a calculated one from the Alexandria database"}, "ground_state": {"method": "r²SCAN", "program": "our DFT code", "energy_above_hull_meV_per_atom": 96, "magnetic_order": "none"}, "notes_on_the_results": {"notes": ["Within 1.5 eV of the Fermi level the density of states, per eV and atom and averaged over about 0.1 eV, is highest (0.62) at +1.15 eV. Within 1.5 eV of the Fermi level it is lowest (0.15) at +0.25 eV."]}, "run_times": {"this_property": ["Our DFT code, r²SCAN single point with density of states, 2 runs (10 atoms, 9×9×9 k-mesh, 17×17×17 k-mesh for the density of states): 58 s to 2.4 min each on 16 vCPUs.", "Of these, the runs added for the analysis of the shells (methods run: r²SCAN) used 15 vCPU-minutes.", "Of these, the runs added for the analysis of the Fermi level (methods run: r²SCAN) used 38 vCPU-minutes.", "A calculation may also rest on runs that weren't added for it."]}}